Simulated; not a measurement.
{"formula": "Ba3Sc2O6", "space_group": "I4/mmm", "property": "band gap under pressure", "method": {"name": "r²SCAN, from cells of slightly less and more volume with the shape and atoms relaxed, at 0 K", "program": "dft", "known_error": "In our tests of r²SCAN on nine mostly stiff crystals without moments, the gap's dE/d ln V was on average 1.0 eV from the measured one and its dE/dP 7 meV per GPa, though a soft crystal's error per GPa can be many times that."}, "notes": ["The remaining notes are on the crystal's structure and ground state.", "The gap in r²SCAN is typically 20 to 30% too narrow, by our tests."], "values": {"gap_slope_with_pressure_meV_per_GPa": 10.6, "gap_slope_with_log_volume_eV": -1.08, "least_direct_gap_slope_with_log_volume_eV": -1.08, "hydrostatic_bulk_modulus_GPa": 102}, "structure": {"cell": {"a": 4.15, "c": 21.412}, "sites": [["Ba", "2a", 0, 0, 0], ["Ba", "4e", 0, 0, 0.1817], ["Sc", "4e", 0, 0, 0.3971], ["O", "4e", 0, 0, 0.3058], ["O", "8g", 0, 0.5, 0.0856]], "relaxed_in": "r²SCAN", "starting_structure": "a calculated one, made by putting other elements into a structure from the Materials Project or the Crystallography Open Database and relaxing it with the learned potential PET-OMat"}, "ground_state": {"method": "r²SCAN", "program": "dft", "energy_above_hull_meV_per_atom": 0, "band_gap_eV": 2.41, "magnetic_order": "none"}, "notes_on_the_results": {"notes": ["With 2% less and more volume (steps of 0.02 in ln V), and the shape and atoms relaxed, the pressure changes by +2.14 and −1.94 GPa, which is a bulk modulus of 102 GPa. Each 1% of volume changes a by 0.30% and c by 0.39%.", "The r²SCAN gap changes by +22 meV when squeezed and by −21 meV when stretched, so dE/d ln V is −1.08 eV and dE/dP is 10.6 meV per GPa.", "The gap stays direct, so the least direct gap has nearly the same slope."]}, "run_times": {"this_property": ["r²SCAN relaxation in a fixed cell, 5 runs (11 atoms, 243 k-points): from 6 s (1 step) to 19 s (3 steps) on 16 vCPUs, summing to 68 s.", "r²SCAN single point with band energies, 3 runs (11 atoms, 64 k-points, bands at 27 k-points): 4 to 6 s each on 4 vCPUs (AMD EPYC), summing to 15 s.", "Together these used 19 vCPU-minutes."]}}